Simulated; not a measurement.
{"formula": "Cs2RbPaSe4", "space_group": "P2/m", "property": "spin–orbit splittings at the band edges", "method": {"name": "r²SCAN with spin–orbit coupling", "program": "dft", "known_error": "In our tests on 11 semiconductors with no atom heavier than tellurium, r²SCAN's split-off energies were typically 5% under the measured ones (in Carrier and Wei, arXiv:cond-mat/0403409), while its gaps are usually too narrow, and its spin splittings have had only one test against measurement (Sakano et al., arXiv:1205.3005)."}, "notes": ["The bands, and so the gap, were made self-consistent with spin–orbit coupling, with no atom moved.", "The crystal has an inversion, which with time reversal keeps every level twofold, so no band's spins are split.", "Coordinates of k are in the reciprocal axes of the conventional cell.", "The remaining notes are on the crystal's structure and ground state.", "Few compounds of Pa have been made, so a missing competing phase is likelier than usual.", "The gap in r²SCAN+rVV10 is typically 20 to 30% too narrow, by our tests.", "With spin–orbit coupling a gap in r²SCAN+rVV10 is usually too narrow, so it needn't be nearer the real one than the gap without."], "structure": {"cell": {"a": 8.201, "b": 4.399, "c": 8.574, "beta": 107.31}, "sites": [["Cs", "1a", 0, 0, 0], ["Cs", "1e", 0.5, 0.5, 0], ["Rb", "1f", 0, 0.5, 0.5], ["Pa", "1g", 0.5, 0, 0.5], ["Se", "2m", 0.295, 0, 0.6919], ["Se", "2n", 0.3081, 0.5, 0.3141]], "relaxed_in": "r²SCAN+rVV10", "starting_structure": "a calculated one from the Alexandria database"}, "values": {"r²SCAN_gap_without_the_coupling_eV": 1.36, "r²SCAN_gap_with_the_coupling_eV": 1.09, "valence_top_at": "zone-boundary point k = (0.5, 0, −0.5)", "conduction_bottom_at": "zone-boundary point k = (0.5, 0.5, 0)", "valence_spin_splitting_meV": 0, "valence_spin_splitting_coefficient_α_eV_Å": 0, "conduction_spin_splitting_meV": 0, "conduction_spin_splitting_coefficient_α_eV_Å": 0}, "ground_state": {"method": "r²SCAN+rVV10", "program": "dft", "energy_above_hull_meV_per_atom": 0, "magnetic_order": "none"}, "notes_on_the_results": {"notes": ["Without the coupling, the conduction edge at the zone-boundary point k = (0.5, 0.5, 0) has three levels within 210 meV. With it, the second pair of levels there lies 409 meV higher than the first, and the third 670 meV higher. The closest fit to one threefold level has a split-off energy of 514 meV. That doesn't count as a value, since they may be unrelated f levels of Pa.", "Without the coupling, the valence edge isn't a threefold level that lies clear of the other bands, so it gets no split-off energy."]}, "run_times": {"this_property": ["r²SCAN single point, 2 runs (8 atoms): 10 s (32 k-points) and 17 s (140 k-points) on 4 vCPUs (AMD EPYC).", "r²SCAN single point with band energies (8 atoms, 32 k-points, bands at 94 k-points): 6 s on 16 vCPUs (AMD EPYC).", "r²SCAN single point with band energies (8 atoms, 32 k-points, bands at 40 k-points): 14 s on 4 vCPUs (AMD EPYC).", "r²SCAN+SOC single point with band energies (8 atoms, 32 k-points, with a search for the band edges over many further k-points): 13 s on 16 vCPUs (Intel Xeon).", "Together these used 7.8 vCPU-minutes."]}}